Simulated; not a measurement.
{"formula": "Ca3Ga2N4", "space_group": "C2/c", "property": "point defect", "of": {"defect": "N vacancy", "site": ["N", "8f", 0.1178, 0.325, 0.0185]}, "method": {"name": "r²SCAN supercell at one k-point, searched from several starting structures in PBEsol, corrected for its size, and set against HSE06's band edges", "program": "VASP 6.6.1, with our DFT code for the band edges and the permittivity, and pydefect 0.10.1 for the correction", "known_error": "Seven anion vacancies' levels were 0.6 eV from measured ones on average; formation energies were 0.5 eV off for Schottky and Frenkel pairs, nearly all in halides, and a like calculation of neutral oxygen vacancies was 0.8 eV off."}, "notes": ["The remaining notes are on the crystal's structure and ground state.", "The gap in r²SCAN is typically 20 to 30% too narrow, by our tests."], "caution": "Some of these results are doubtful; see the notes after them.", "structure": {"cell": {"a": 10.628, "b": 8.321, "c": 5.553, "beta": 91.19}, "sites": [["Ca", "4e", 0, 0.1016, 0.25], ["Ca", "8f", 0.1163, 0.3647, 0.5449], ["Ga", "8f", 0.203, 0.1192, 0.9054], ["N", "8f", 0.1178, 0.325, 0.0185], ["N", "8f", 0.158, 0.0812, 0.568]], "relaxed_in": "r²SCAN", "starting_structure": "a measured one from the Crystallography Open Database"}, "values": {"host_band_gap_eV": 3.18, "stable_charges": [3, 2, 1, -1], "further_charges_may_be_stable": true, "transition_levels": [{"charges": "+3/+2", "above_valence_band_eV": 0.18, "below_conduction_band_eV": 3.0}, {"charges": "+2/+1", "above_valence_band_eV": 0.51, "below_conduction_band_eV": 2.67}, {"charges": "+1/-1", "above_valence_band_eV": 2.5, "below_conduction_band_eV": 0.68}], "formation_energy_with_fermi_level_at_valence_band_top_eV": {"+3": -1.03, "+2": -0.85, "+1": -0.35, "0": 2.26, "-1": 4.65, "-2": 7.86, "-3": 11.04}, "formation_energy_with_fermi_level_in_mid_gap_eV": 1.24, "growth_for_these_energies": {"favours_the_defect": "most", "chemical_potentials_from_elements_at_0_K_eV": {"N": -1.14}, "in_equilibrium_with": ["solid Ca₃GaN₃ from the Materials Project", "solid CaGaN from the Materials Project"]}, "opposite_growth": {"chemical_potentials_from_elements_at_0_K_eV": {"N": -1.03}, "in_equilibrium_with": ["N₂ gas at 1000 K and 1 bar"], "adds_to_formation_energy_eV": 0.1}, "unpaired_electrons": {"+3": 0, "+2": 1, "+1": 0, "-1": 0}, "capture_of_a_carrier": {"charge_before": -1, "captures": "hole", "zero_phonon_line_eV": 2.39, "relaxation_energy_eV": 0.68, "mean_phonon_energy_meV": 44, "huang_rhys_factor": 15.4, "classical_barrier_to_nonradiative_capture_eV": 1.08, "emission_peak_if_radiative_eV": 1.71, "emission_width_at_300_K_eV": 0.49}}, "ground_state": {"method": "r²SCAN", "program": "our DFT code", "energy_above_hull_meV_per_atom": 0, "magnetic_order": "none"}, "notes_on_the_results": {"notes": ["Charges from +3 to −3 were calculated, in a supercell of 72 atoms whose images lie 10.0 Å apart. There, at one mean-value k-point, away from Γ, VASP relaxed 18 defect structures with PBEsol, and then, with r²SCAN, the best at each charge that the defect held. A relaxation stops, often at its first step in the second functional, once it is predicted to gain under 4 meV more in the first or 8 meV in the second, and that gain is counted. One that runs out of steps may have up to 50 meV left. The size correction (after Kumagai and Oba) uses a static permittivity of 16 to 23 by axis. Of two sites it is on the one that is lowest at a charge of +3, by 0.02 eV in PBEsol. Its other charges were started only there, and on another site its levels may differ.", "Aligned by the mean electrostatic potential, HSE06's valence-band top lies 0.49 eV below r²SCAN's, and its conduction-band bottom 0.14 eV above r²SCAN's, whose gap is 2.55 eV with the supercell's settings. Unless it is said below, a deep level stays put while those edges move, so its depth changes by that edge's shift.", "The level (+1/−1) takes more than one electron at once (negative U), and there the charge 0 lies 0.11 eV higher.", "At a charge of +3, its 2 nearest Ga (at first 2.00 to 2.04 Å away) move about 0.3 Å outwards. At a charge of +2, with one unpaired electron and 42% of the atoms' spin on three N, its 2 nearest Ga (at first 2.00 to 2.04 Å away) move about 0.15 Å outwards. At a charge of +1, its 2 nearest Ga (at first 2.00 to 2.04 Å away) move by under 0.05 Å on average. At a charge of −1, its 2 nearest Ga (at first 2.00 to 2.04 Å away) move by up to 0.2 Å outwards and 0.6 Å inwards.", "At a charge of −3 it or the atoms near it can rearrange, but the best such structure that was found misses being stable by 0.03 eV where it comes nearest: one Ga atom nearby moves 1.5 Å towards the site, and then has 1 Ga at 2.34 Å, 1 N at 2.44 Å and 6 Ca at 2.55 to 3.24 Å.", "At a charge of −1 the defect can capture a hole from the valence-band top, which frees 2.39 eV. The atoms then move, by 3.2 amu^½ Å in mass-weighted distance, and give 0.68 eV to phonons, so the emission peaks at 1.71 eV. Of that relaxation, 0.23 eV is the correction for the cell's size, mostly for the ions' polarisation beyond it. The motion and its forces are only those within the cell. By the forces that set off that motion, the phonons' mean energy is 44 meV, and so the Huang–Rhys factor is 15. That makes the band 0.41 eV wide at half its height in the cold, and 0.49 eV at 300 K. The two states' parabolas cross 1.1 eV up, which is the classical barrier to capture without light. Any error in HSE06's gap passes into these energies. This capture is at the level (0/−1), 2.39 eV above the valence-band top and 0.79 eV below the conduction-band bottom. That isn't among the levels above, since the state at a charge of 0 misses being stable by 0.11 eV where it comes nearest. In that state, with one unpaired electron and 66% of the atoms' spin on one N, two Ga and one Ca, its 2 nearest Ga (at first 2.00 to 2.04 Å away) move by up to 0.1 Å outwards and 0.4 Å inwards. Stiff modes rule the phonons' mean energy, so the Huang–Rhys factor is a lower bound. In our tests in GaN, this method's emission peaks were 0.15 to 0.9 eV too low.", "That near the valence-band top, and at so high a charge, (+3/+2) may not lie in the gap at all, given the error of the correction for the cell's size.", "With the Fermi level at the conduction-band bottom, Ga on N's site and a distant vacancy of Ga together cost 1.2 eV less, so there this vacancy may turn into such a pair.", "N₂ is taken as no richer than at 1000 K and 1 bar, and all else is at 0 K. With the Fermi level less than 0.43 eV above the valence-band top its energy is below zero, so it would form until it had pushed the Fermi level back.", "The level (+3/+2) lies inside r²SCAN's own valence band, and would leave the gap if it moved with that edge to HSE06's. Only the nearest neighbours are listed, so longer bonds may be left out. HSE06 often makes so wide a gap too narrow, by a few tenths of an eV or, in the widest, by over 2 eV, so levels may lie further from one edge or both than is given, and one just inside the true gap may be missed. The edges' error also passes into the formation energies of charged states, and of those with a shallow or localised carrier."]}, "run_times": {"this_property": ["Our DFT code, r²SCAN single point (18 atoms, 36 k-points): 9 s on 4 vCPUs (AMD EPYC).", "Our DFT code, HSE06 single point (18 atoms, 36 k-points): 60 s on 16 vCPUs (AMD EPYC).", "Our DFT code, r²SCAN single point with band energies (18 atoms, 90 k-points, bands at 4 k-points): 18 s on 4 vCPUs (AMD EPYC).", "Our DFT code, r²SCAN DFPT Γ-point phonons, permittivity and Born charges with their ground state (18 atoms, 72 k-points, further k-points of its own for the field's response): 47 s on 16 vCPUs (AMD EPYC).", "pydefect, finite-size charge corrections, 22 runs: 2 to 4 s each on 4 vCPUs, summing to 47 s.", "Its runs, timed or not, include those on the perfect crystal, and any on an element, but not those behind its hull of competing phases."]}}